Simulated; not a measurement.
{"formula": "Li4CrO4", "space_group": "Cmcm", "property": "electric field gradients and quadrupole couplings", "method": {"name": "r²SCAN+U (U = 1 eV on Cr)", "program": "dft", "known_error": "In our tests on 74 crystals, none a known magnet or with a U, 83 quadrupole couplings lay typically 10% from the measured ones, but small ones can be far off, and in four salts with nearly degenerate d orbitals Fe's Mössbauer splittings were mostly 1.6 to 3 times too large."}, "notes": ["The gradients are for atoms at rest. Vzz is the tensor's principal value of largest size. A coupling is the size of eQVzz/h, for the isotope's tabulated quadrupole moment Q (Stone, IAEA, INDC(NDS)-0833, 2021). A site's number counts its element's sites in the structure's order.", "The gradients are those of the magnetic state, whose order, uneven filling of the orbitals or slight distortion can give a site a gradient or an asymmetry that the structure's symmetry forbids. Where it makes a site's atoms differ, the largest is given. An NQR line leaves out the hyperfine field of that order, which would split it.", "The remaining notes are on the crystal's structure and ground state.", "In our tests on oxides, the gap in r²SCAN with a U missed measured ones by 0.5 eV on average, and was about as often too wide as too narrow.", "r²SCAN+U can choose the wrong magnetic order, or give one to a crystal that really has none."], "caution": "Some of these results are doubtful; see the notes after them.", "structure": {"cell": {"a": 7.798, "b": 7.312, "c": 6.056}, "sites": [["Li", "8e", 0.1605, 0, 0], ["Li", "8g", 0.1476, 0.2733, 0.25], ["Cr", "4c", 0, 0.6603, 0.25], ["O", "8f", 0, 0.2039, 0.505], ["O", "8g", 0.1968, 0.5373, 0.25]], "relaxed_in": "r²SCAN+U (U = 1 eV on Cr)", "starting_structure": "a calculated one from the Materials Project"}, "values": {"sites": {"Li1": {"Vzz_1e21_V_per_m2": 0.105, "asymmetry": 0.93, "Vzz_axis": "at 68° to its shortest bond (to O)", "isotope": "7Li", "quadrupole_coupling_size_MHz": 0.101, "highest_NQR_line_MHz": 0.057}, "Li2": {"Vzz_1e21_V_per_m2": 0.18, "asymmetry": 0.52, "Vzz_axis": "along a", "isotope": "7Li", "quadrupole_coupling_size_MHz": 0.175, "highest_NQR_line_MHz": 0.091}, "Cr": {"Vzz_1e21_V_per_m2": 4.04, "asymmetry": 0.25, "isotope": "53Cr", "quadrupole_coupling_size_MHz": 14.6, "highest_NQR_line_MHz": 7.4}, "O1": {"Vzz_1e21_V_per_m2": 4.94, "asymmetry": 0.16, "isotope": "17O", "quadrupole_coupling_size_MHz": 3.06, "highest_NQR_line_MHz": 0.912}, "O2": {"Vzz_1e21_V_per_m2": 5.05, "asymmetry": 0.78, "isotope": "17O", "quadrupole_coupling_size_MHz": 3.12, "highest_NQR_line_MHz": 0.858}}}, "ground_state": {"method": "r²SCAN+U", "program": "dft", "energy_above_hull_meV_per_atom": 17, "magnetic_order": "ferromagnetic", "kind_of_order_is_decided_in_this_method": false}, "notes_on_the_results": {"notes": ["Where the asymmetry is near 1, Vzz's sign and axis say little.", "The remaining notes are on the crystal's structure and ground state.", "The magnetic order is undecided, since the lowest states are too close to rank with confidence.", "The gap depends on the order: in r²SCAN+U and on the same k-points, another state, with opposed spins and no net moment, has a gap that is 0.36 eV wider.", "The electrons with a U may settle in several states, and this is the lowest that a search found in this cell."]}, "run_times": {"this_property": ["r²SCAN+U single point with electric field gradients (18 atoms, 216 k-points, spin-polarised): 15 s on 16 vCPUs (Intel Xeon)."]}}